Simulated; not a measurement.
{"formula": "Ca2YCu", "space_group": "P4mm", "property": "electric field gradients and quadrupole couplings", "method": {"name": "r²SCAN", "program": "dft", "known_error": "In our tests on 74 crystals, none a known magnet or with a U, 83 quadrupole couplings lay typically 10% from the measured ones, but small ones can be far off, and in four salts with nearly degenerate d orbitals Fe's Mössbauer splittings were mostly 1.6 to 3 times too large."}, "notes": ["The gradients are for atoms at rest. Vzz is the tensor's principal value of largest size. A coupling is the size of eQVzz/h, for the isotope's tabulated quadrupole moment Q (Stone, IAEA, INDC(NDS)-0833, 2021). A site's number counts its element's sites in the structure's order.", "The gradients are those of the magnetic state, whose order, uneven filling of the orbitals or slight distortion can give a site a gradient or an asymmetry that the structure's symmetry forbids. Where it makes a site's atoms differ, the largest is given. An NQR line leaves out the hyperfine field of that order, which would split it.", "The remaining notes are on the crystal's structure and ground state.", "r²SCAN can give a metal moments that are too large, or that the real one lacks, and can choose the wrong order."], "caution": "Some of these results are doubtful; see the notes after them.", "structure": {"cell": {"a": 3.587, "c": 9.479}, "sites": [["Ca", "1a", 0, 0, 0], ["Ca", "1b", 0.5, 0.5, 0.3371], ["Y", "1a", 0, 0, 0.646], ["Cu", "1b", 0.5, 0.5, 0.7984]], "relaxed_in": "r²SCAN", "starting_structure": "a calculated one from the Alexandria database"}, "values": {"sites": {"Ca1": {"Vzz_1e21_V_per_m2": -0.72, "asymmetry": 0.0, "isotope": "43Ca", "quadrupole_coupling_size_MHz": 0.706, "highest_NQR_line_MHz": 0.151}, "Ca2": {"Vzz_1e21_V_per_m2": -1.4, "asymmetry": 0.0, "isotope": "43Ca", "quadrupole_coupling_size_MHz": 1.38, "highest_NQR_line_MHz": 0.296}, "Y": {"Vzz_1e21_V_per_m2": 1.8, "asymmetry": 0.0}, "Cu": {"Vzz_1e21_V_per_m2": -0.06, "asymmetry": 0.0, "Vzz_axis": "along c", "isotope": "63Cu", "quadrupole_coupling_size_MHz": 0.331, "highest_NQR_line_MHz": 0.166}}}, "ground_state": {"method": "r²SCAN", "program": "dft", "energy_above_hull_meV_per_atom": 87, "magnetic_order": "ferromagnetic", "kind_of_order_is_decided_in_this_method": false}, "notes_on_the_results": {"notes": ["By Löwdin's projections, Cu's d orbitals hold 9.72 electrons, and dxy + dx²−y² − (dxz + dyz)/2 − dz² is −0.02, with z along the axis of Vzz. These counts move charge from anions to cations, so they compare only between sites with like neighbours, and to about 0.03 electron. A positive imbalance makes Vzz more positive, but uneven p orbitals, which aren't counted, often outweigh it.", "At Ca1, Ca2 and Y, a coarser mesh of k-points may change the gradient by up to a quarter, or by 0.04 × 10²¹ V/m² where it is small.", "The remaining notes are on the crystal's structure and ground state.", "The magnetic order is undecided, since no order with opposed spins was tried."]}, "run_times": {"this_property": ["r²SCAN single point with electric field gradients, 2 runs (4 atoms, spin-polarised): 63 s (3,072 k-points) and 2.4 min (8,192 k-points) on 16 vCPUs (AMD EPYC).", "r²SCAN single point (4 atoms, 1,690 k-points, spin-polarised): 2.0 min on 4 vCPUs (AMD EPYC).", "Together these used 63 vCPU-minutes."]}}